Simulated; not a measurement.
{"formula": "Sr3ScP3", "space_group": "P2_1/c", "property": "point defect", "of": {"defect": "Zr on Sc's site"}, "method": {"name": "r²SCAN+rVV10 supercell at one k-point, searched from several starting structures in PBEsol, corrected for its size, and set against HSE06's band edges", "program": "VASP 6.6.1, with our DFT code for the band edges and the permittivity, our DFT code for the search for higher spins, and pydefect 0.10.1 for the correction"}, "notes": ["Charges from +1 to −1 were calculated, in a supercell of 56 atoms whose images lie 11.6 Å apart. There, at one mean-value k-point, away from Γ, VASP relaxed ten defect structures with PBEsol, and then, with r²SCAN+rVV10, the best at each charge that the defect held. A relaxation stops, often at its first step in the second functional, once it is predicted to gain under 4 meV more in the first or 8 meV in the second, and that gain is counted. One that runs out of steps may have up to 50 meV left. The size correction (after Kumagai and Oba) uses a static permittivity of 13.9 to 14.9 by axis.", "Where Zr has a partly filled d or f shell, its levels are less sure, since r²SCAN misplaces such a shell.", "The remaining notes are on the crystal's structure and ground state.", "The gap in r²SCAN+rVV10 is typically 20 to 30% too narrow, by our tests."], "caution": "Some of these results are doubtful; see the notes after them.", "values": {"host_band_gap_eV": 2.35, "stable_charges": [1, 0, -1], "transition_levels": [{"charges": "+1/0", "above_valence_band_eV": 1.65, "below_conduction_band_eV": 0.7, "kind": "electron localised at the defect"}, {"charges": "0/-1", "above_valence_band_eV": null, "below_conduction_band_eV": null}], "formation_energy_with_fermi_level_at_valence_band_top_eV": {"+1": -0.93, "0": 0.72, "-1": 3.06}, "formation_energy_with_fermi_level_in_mid_gap_eV": 0.25, "growth_for_these_energies": {"favours_the_defect": "most", "chemical_potentials_from_elements_at_0_K_eV": {"Zr": -0.79, "Sc": -0.85}, "in_equilibrium_with": ["the phases into which the crystal would decompose, in its place", "solid ScP from the Materials Project", "solid Sc₅ZrP₆ from Alexandria"]}, "unpaired_electrons": {"+1": 0, "0": 1, "-1": null}, "capture_of_a_carrier": {"charge_before": 0, "captures": "hole", "zero_phonon_line_eV": 1.65, "relaxation_energy_eV": 0.24, "mean_phonon_energy_meV": 34, "huang_rhys_factor": 7.1, "classical_barrier_to_nonradiative_capture_eV": 2.05, "emission_peak_if_radiative_eV": 1.41, "emission_width_at_300_K_eV": 0.28}}, "structure": {"cell": {"a": 8.717, "b": 7.664, "c": 12.157, "beta": 96.72}, "sites": [["Sr", "4e", 0.0901, 0.1666, 0.1269], ["Sr", "4e", 0.3125, 0.7356, 0.79], ["Sr", "4e", 0.4008, 0.2336, 0.9201], ["Sc", "4e", 0.1716, 0.5882, 0.0486], ["P", "4e", 0.0842, 0.0584, 0.3644], ["P", "4e", 0.2584, 0.6068, 0.5131], ["P", "4e", 0.3805, 0.0766, 0.6636]], "relaxed_in": "r²SCAN+rVV10", "starting_structure": "a calculated one from the Alexandria database"}, "ground_state": {"method": "r²SCAN+rVV10", "program": "our DFT code", "energy_above_hull_meV_per_atom": 33, "magnetic_order": "none"}, "notes_on_the_results": {"notes": ["Aligned by the mean electrostatic potential, HSE06's valence-band top lies 0.25 eV below r²SCAN+rVV10's, and its conduction-band bottom 0.22 eV above r²SCAN+rVV10's, whose gap is 1.89 eV with the supercell's settings. Unless it is said below, a deep level stays put while those edges move, so its depth changes by that edge's shift.", "At the level (+1/0) the electron is localised on and around one Sc (one with 4 P neighbours). Its energy is taken from the orbital that it fills, in the distorted cell with that orbital empty, since r²SCAN would spread it out, and moves with the conduction-band bottom from r²SCAN to HSE06. The level (0/−1) isn't settled, since if the localised electron comes out too deep, it comes out too near the conduction band. The crossing (+1/−1) doesn't depend on that, and lies 1.99 eV above the valence-band top.", "At a charge of +1, it has 4 P at 2.48 to 2.54 Å, where Sc had 4 P at 2.50 to 2.59 Å. At a charge of −1, it has 4 P at 2.50 to 2.61 Å, where Sc had 4 P at 2.50 to 2.59 Å. At a charge of 0 the defect has the localised electron. 40% of its orbital is on one Sc, with 39% on one Zr nearby. The Sc's 4 bonds to P, of 2.48 to 2.62 Å, change by between −0.01 and +0.04 Å.", "These energies put the crystal 13 meV per atom above its competing phases of other formulas, which is within the functional's error, so it is taken as level with them, which narrows the chemical potentials' range or fixes them.", "Where a closed shell's last filled and first empty orbitals lay close in energy and were at least partly localised, our DFT code relaxed it in r²SCAN+rVV10 both without spin and as a triplet. For the charge of −1, where they lay 0.08 eV apart, the triplet puts an electron into the conduction band, and so isn't counted as a state of the defect; its total energy is 0.08 eV lower than the closed shell's. With the true, wider gap the defect might hold such a triplet, so the spin at −1 is unsure in r²SCAN+rVV10. No state with opposed spins and no net moment was sought.", "At a charge of 0 the defect can capture a hole from the valence-band top, which frees 1.65 eV. The atoms then move, by 1.5 amu^½ Å in mass-weighted distance, and give 0.24 eV to phonons, so the emission peaks at 1.41 eV. Of that relaxation, 0.13 eV is the correction for the cell's size, mostly for the ions' polarisation beyond it. The motion and its forces are only those within the cell. By the forces that set off that motion, the phonons' mean energy is 34 meV, and so the Huang–Rhys factor is 7.1. That makes the band 0.21 eV wide at half its height in the cold, and 0.28 eV at 300 K. The two states' parabolas cross 2.1 eV up, which is the classical barrier to capture without light. Any error in HSE06's gap passes into these energies. Stiff modes rule the phonons' mean energy, so the Huang–Rhys factor is a lower bound. This isn't the light of a transition within Zr's own d or f shells, which wasn't calculated. In our tests in GaN, this method's emission peaks were 0.15 to 0.9 eV too low.", "These numbers aren't settled, and are only for information. Counted from the valence-band top, the runs put the level (0/−1) at 2.34 eV.", "With the Fermi level less than 0.93 eV above the valence-band top its energy is below zero, so it would form until it had pushed the Fermi level back.", "Each charge's spin was chosen at a k-point that splits degenerate levels, and in PBEsol unless another came close there or a triplet was run as above, so a higher one may be the true one. Only the nearest neighbours are listed, so longer bonds may be left out.", "The remaining notes are on the crystal's structure and ground state.", "The crystal lies 33 meV per atom above another structure of this formula, one built by analogy with a form of Sr₃InP₃, in space group Pnma."], "on_the_method": {"known_error": "Twenty donors' levels were 0.15 eV from measured ones on average, but the seven deeper than 0.1 eV were 0.4 off and the worst 1.4; formation energies were 0.5 eV off for Schottky and Frenkel pairs, nearly all in halides, and a like calculation of neutral oxygen vacancies was 0.8 eV off."}}, "run_times": {"this_property": ["Our DFT code, r²SCAN single point (28 atoms, 18 k-points): 25 s on 4 vCPUs (Intel Xeon).", "Our DFT code, r²SCAN single point (28 atoms, 48 k-points): 15 s on 16 vCPUs (AMD EPYC).", "Our DFT code, r²SCAN single point with band energies, 4 runs (28 atoms): from 14 s (18 k-points, bands at 24 k-points) to 28 s (18 k-points, bands at 58 k-points) on 16 vCPUs, summing to 77 s.", "Our DFT code, HSE06 single point with band energies (28 atoms, 12 k-points, bands at 3 k-points): 4.4 min on 32 vCPUs (Intel Xeon).", "Our DFT code, r²SCAN DFPT Γ-point phonons, permittivity and Born charges with their ground state (28 atoms, 18 k-points, further k-points of its own for the field's response): 5.0 min on 16 vCPUs (Intel Xeon).", "pydefect, finite-size charge corrections, 17 runs: 2 to 4 s each on 4 vCPUs (AMD EPYC), summing to 43 s.", "Our DFT code, r²SCAN+rVV10 relaxation of a supercell's atoms, to compare its spins, 2 runs (56 atoms, 1 k-point): 57 s (2 steps) and 2.9 min (spin-polarised, 3 steps) on 4 vCPUs (Intel Xeon).", "Its runs, timed or not, include those on the perfect crystal, and any on an element, but not those behind its hull of competing phases."]}}